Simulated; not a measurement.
{"formula": "Zn2TeSe", "space_group": "P3m1", "property": "phonon spectrum", "method": {"name": "harmonic phonons by finite displacements in r²SCAN+rVV10", "program": "The DFT code for the forces and phonopy 4.13 for the dynamical matrices, with our own scripts for the force constants, their interpolation and the sums", "known_error": "In our tests of r²SCAN on insulators without moments, the highest optical frequency at Γ, without any longitudinal shift, was typically 1.3% from the measured one (91 crystals) and the entropy at 298 K 1.2% (62), with nine in ten within about 6 and 4%, but one soft polar mode was 30% too low. Those tests had phonopy's usual interpolation, and not this one, which hasn't been tested against measurement. It's least sure for the softest sound waves, which it can make too stiff or too soft, and so for the displacements, above all in layers, chains or molecules."}, "notes": ["The force constants are from frozen waves at 4 distinct wavevectors, on a superlattice that is at least 8 Å across.", "The LO–TO splitting is from Born charges and ε∞ found by perturbation theory with r²SCAN.", "The optical frequencies at Γ are without the shift of the longitudinal modes.", "On a superlattice under 10 Å across the displacements may be off by 5% or more, since it has few of the long waves on which they rest.", "The sums over the modes are given whether or not the crystal survives to each temperature, and leave out anharmonicity and thermal expansion.", "An instability between the calculated wavevectors could be missed, as could a weak one to a uniform strain.", "The Debye temperature is that of a Debye spectrum with the same mean frequency, and can lie far from the usual one, which rests on the sound waves.", "The values leave out spin–orbit coupling.", "The remaining notes are on the crystal's structure and ground state.", "Without spin–orbit coupling, a narrow gap in r²SCAN+rVV10 of a compound of Sb, Te, Hg or Tl can be too wide as well as too narrow.", "With spin–orbit coupling a gap in r²SCAN+rVV10 is usually too narrow, so it needn't be nearer the real one than the gap without."], "caution": "The crystal's structure or ground state is in some doubt; see the notes after the results.", "structure": {"cell": {"a": 4.139, "c": 6.809}, "sites": [["Zn", "1a", 0, 0, 0], ["Zn", "1b", "1/3", "2/3", 0.4679], ["Te", "1a", 0, 0, 0.613], ["Se", "1b", "1/3", "2/3", 0.1092]], "relaxed_in": "r²SCAN+rVV10", "starting_structure": "a calculated one from the Alexandria database"}, "values": {"has_imaginary_modes": false, "highest_frequency_cm-1": 239, "optical_frequencies_at_gamma_cm-1": [46, 46, 157, 180, 183, 183, 194, 194, 214], "highest_longitudinal_frequency_at_gamma_cm-1": 239, "frequencies_at_zone_boundary_cm-1": {"A": [35, 35, 42, 42, 97, 111, 182, 182, 193, 193, 203, 236], "M": [42, 64, 70, 80, 135, 158, 175, 182, 189, 196, 197, 219], "L": [49, 58, 62, 66, 153, 159, 181, 181, 190, 196, 197, 218]}, "dispersion_cm-1": {"(ζ, 0, 0)": {"ζ = 0": [0, 0, 0, 46, 46, 157, 180, 183, 186, 194, 214, 224], "ζ = 1/8*": [21, 23, 45, 50, 65, 155, 178, 182, 188, 194, 214, 222], "ζ = 1/4*": [34, 44, 58, 80, 95, 152, 173, 182, 190, 195, 210, 218], "ζ = 3/8*": [41, 60, 63, 87, 122, 159, 170, 182, 190, 196, 203, 218], "ζ = 1/2": [42, 64, 70, 80, 135, 158, 175, 182, 189, 196, 197, 219]}, "(ζ, ζ, 0)": {"ζ = 0": [0, 0, 0, 46, 46, 157, 180, 183, 186, 194, 214, 224], "ζ = 1/6*": [48, 49, 69, 83, 98, 152, 171, 184, 190, 198, 207, 218], "ζ = 1/4*": [64, 68, 77, 93, 122, 154, 165, 187, 188, 192, 203, 218], "ζ = 1/3*": [71, 71, 80, 105, 135, 142, 167, 181, 186, 192, 206, 218], "ζ = 1/2": [42, 64, 70, 80, 135, 158, 175, 182, 189, 196, 197, 219]}, "(0, 0, ζ)": {"ζ = 0": [0, 0, 0, 46, 46, 158, 183, 183, 191, 194, 194, 239], "ζ = 1/8*": [12, 12, 28, 45, 45, 153, 183, 183, 193, 194, 194, 239], "ζ = 1/4*": [22, 22, 45, 45, 55, 141, 182, 182, 193, 193, 198, 238], "ζ = 3/8*": [31, 31, 43, 43, 80, 125, 182, 182, 193, 193, 202, 237], "ζ = 1/2": [35, 35, 42, 42, 97, 111, 182, 182, 193, 193, 203, 236]}}, "density_of_states": {"bin_width_cm-1": 20, "percent_of_modes": [0, 2, 14, 13, 5, 2, 5, 8, 6, 28, 13, 2]}, "mean_frequency_cm-1": 140, "mean_frequency_by_element_cm-1": {"Zn": 144, "Te": 121, "Se": 150}, "debye_temperature_of_the_mean_frequency_K": 269, "widest_gap_cm-1": 0, "zero_point_energy_meV_per_atom": 26.0, "vibrational_free_energy_meV_per_atom": {"50 K": 25, "100 K": 20, "200 K": -4, "298 K": -39, "600 K": -189, "1000 K": -449}, "vibrational_entropy_J_per_K_mol_atoms": {"50 K": 5.8, "100 K": 15.1, "200 K": 29.3, "298 K": 38.7, "600 K": 55.7, "1000 K": 68.3}, "isochoric_heat_capacity_J_per_K_mol_atoms": {"50 K": 9.3, "100 K": 17.6, "200 K": 22.6, "298 K": 23.9, "600 K": 24.7, "1000 K": 24.8}, "isochoric_specific_heat_at_298_K_J_per_g_K": 0.283, "mean_on_site_force_constant_N_per_m": {"Zn": 95, "Te": 140, "Se": 121}, "rms_displacement_along_one_axis_at_298_K_Å": {"Zn": 0.12, "Te": 0.107, "Se": 0.102}, "rms_displacement_along_one_axis_at_0_K_Å": {"Zn": 0.049, "Te": 0.039, "Se": 0.043}, "rms_displacement_by_axis_at_298_K_Å": {"Zn": {"c": 0.118, "perpendicular to c": 0.122}, "Te": {"c": 0.1, "perpendicular to c": 0.11}, "Se": {"c": 0.101, "perpendicular to c": 0.103}}}, "ground_state": {"method": "r²SCAN+rVV10", "program": "dft", "energy_above_hull_meV_per_atom": 36, "magnetic_order": "none"}, "notes_on_the_results": {"notes": ["For the interpolation, each force constant, apart from the dipoles' part, which is summed by Ewald's method, is shared among its pair's periodic images, with weights that fall as the seventh power of their distance, and the shares are then adjusted to meet Born and Huang's conditions of rotational invariance and zero stress. That leaves the modes at the superlattice's own wavevectors as they were calculated.", "The zone's boundary is listed only where a wave doubles the cell. The softest mode there has 61% of its kinetic energy on Te and 36% on Zn, and moves the atoms mostly perpendicular to c.", "The spectrum has no gap wider than 6 cm⁻¹.", "The dispersion's lines are in the reciprocal axes of the conventional cell, and run from Γ up to the wave that doubles the primitive cell. A point with * is interpolated, which is least sure for the lowest branches, and can make a real mode imaginary, or an imaginary one real. At ζ = 0 the longitudinal modes have their shift for that direction. On a superlattice under 10 Å across, a low mode with * can be off by half or more, as one was in our test of HfVGe.", "The remaining notes are on the crystal's structure and ground state.", "Another structure of this formula, one from Alexandria in space group I-42d, lies 22 meV per atom below the crystal."]}, "run_times": {"this_property": ["r²SCAN+rVV10 single point (4 atoms, 600 k-points): 15 s on 4 vCPUs (AMD EPYC).", "r²SCAN+rVV10 single point, 28 runs: from 12 s (4 atoms, 600 k-points) to 22 s (8 atoms, 300 k-points) on 16 vCPUs (AMD EPYC), summing to 8.1 min.", "r²SCAN DFPT permittivity and Born charges with their ground state (4 atoms, 288 k-points, 972-point k-mesh for the density and further k-points of its own for the field's response): 58 s on 4 vCPUs (AMD EPYC).", "phonopy, phonon spectrum and thermal properties from given force constants (4 atoms): 2 s on 4 vCPUs (Intel Xeon).", "phonopy, phonon spectrum and thermal properties from given force constants (4 atoms): 3 s on 1 vCPU (Intel Xeon).", "phonopy, phonon density of states from given force constants (4 atoms): 1 s on 1 vCPU (Intel Xeon).", "phonopy, phonon dispersion from given force constants (4 atoms): 1 s on 1 vCPU (Intel Xeon).", "Together these used 2.2 vCPU-hours."]}}